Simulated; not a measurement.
{"formula": "LaY5Cu4", "space_group": "P4/mmm", "property": "relaxed structure and formation energy", "method": {"name": "r²SCAN", "program": "dft", "known_error": "On alloys and other crystals with few anions or none in our tests, it missed measured formation enthalpies by 0.05 eV per atom and volumes by 1.5% on average. Its competing phases and elements may have used any of our builds. Put on one zero, their energies agreed within 0.13 meV per atom in nine of ten, but about one magnetic run in fifty ended in another state."}, "notes": ["A learned potential took the relaxation's first steps, and DFT finished it. No distortion of lower symmetry was looked for, except any that an order of spins or orbitals brings, so the crystal may be unstable against one.", "The hull is built from a list of measured and predicted phases of these elements, in the same method. Most of those were relaxed by a learned potential and then loosely by DFT, which in a few left the potential's cell as it was.", "In our tests the cohesive energies of 22 transition metals missed by 0.4 eV per atom on average, and a compound carries its elements' errors in proportion.", "The states at the Fermi level are averaged over about 0.1 eV.", "A label such as Y1 counts that element's sites, in the structure's order.", "The formation energy is relative to double hcp La, hcp Y (ferromagnetic in r²SCAN, unlike the real metal; the moments lower that metal by about 40 meV per Y atom) and fcc Cu.", "Our list of phases has no other structure of this formula, so none was compared."], "values": {"formation_energy_eV_per_atom": -0.163, "energy_above_hull_meV_per_atom": 31, "cohesive_energy_eV_per_atom": 4.17, "band_gap_eV": 0.0, "states_at_fermi_level_per_eV_per_atom": 0.74, "unenhanced_sommerfeld_coefficient_mJ_per_K2_per_mol_of_atoms": 1.75, "density_g_per_cm3": 5.86, "volume_Å3_per_atom": 23.72, "magnetic_order": "none", "dimensions_of_bonding": 3, "is_polar": false, "nearest_neighbours_Å": {"Y–Cu": 2.96, "La–La": 3.48}, "neighbours": {"La": "4 La at 3.48 Å and 8 Y at 3.83 Å [cuboctahedron]", "Y1": "8 Cu at 3.00 Å and 6 Y (2 at 3.45 and 4 at 3.48 Å)", "Y2": "4 Cu at 2.96 Å, 5 Y (1 at 3.41 and 4 at 3.48 Å) and 4 La at 3.83 Å", "Y3": "8 Cu (4 at 3.01 and 4 at 3.03 Å) and 6 Y (1 at 3.41, 1 at 3.45 and 4 at 3.48 Å)", "Cu1": "8 Y (4 at 2.96 and 4 at 3.03 Å) and 5 Cu (4 at 3.48 and 1 at 3.50 Å)", "Cu2": "8 Y (4 at 3.00 and 4 at 3.01 Å) and 6 Cu (1 at 3.42, 4 at 3.48 and 1 at 3.50 Å)"}, "lowest_mixture_of_other_formulas": [{"formula": "YCu", "space_group": "Pnma", "share_of_atoms": 0.8, "formation_energy_eV_per_atom": -0.242, "structure_is_from": "the Materials Project"}, {"formula": "La", "share_of_atoms": 0.1}, {"formula": "Y", "share_of_atoms": 0.1}], "energy_above_that_mixture_meV_per_atom": 31}, "structure": {"cell": {"a": 3.48, "c": 19.586}, "sites": [["La", "1a", 0, 0, 0], ["Y", "1d", 0.5, 0.5, 0.5], ["Y", "2h", 0.5, 0.5, 0.1499], ["Y", "2h", 0.5, 0.5, 0.3239], ["Cu", "2g", 0, 0, 0.2338], ["Cu", "2g", 0, 0, 0.4127]], "relaxed_in": "r²SCAN", "before_relaxation": {"source": "a calculated one from the Alexandria database", "space_group": "P4/mmm", "cell": {"a": 3.482, "c": 19.584}, "sites": [["La", "1a", 0, 0, 0], ["Y", "1d", 0.5, 0.5, 0.5], ["Y", "2h", 0.5, 0.5, 0.1435], ["Y", "2h", 0.5, 0.5, 0.3203], ["Cu", "2g", 0, 0, 0.2298], ["Cu", "2g", 0, 0, 0.4101]]}}, "notes_on_the_results": {"notes": ["The relaxed crystal is itself among the listed phases, one from Alexandria.", "No lower state came from starting with parallel or opposed spins."]}, "run_times": {"relaxation_and_ground_state": ["The learned potential PET-MAD, first guess at the structure, which DFT may not use (10 atoms): 21 s on 4 vCPUs (AMD EPYC).", "r²SCAN single point, 9 runs: from 11 s (10 atoms, 128 k-points, light settings) to 41 s (20 atoms, 64 k-points, spin-polarised, light settings) on 4 vCPUs (AMD EPYC), summing to 3.1 min.", "r²SCAN single point, 3 runs (20 atoms, spin-polarised, light settings): from 14 s (81 k-points) to 18 s (64 k-points) on 16 vCPUs (AMD EPYC), summing to 47 s.", "r²SCAN relaxation (10 atoms, 162 k-points, 5 steps): 11 s on 16 vCPUs (AMD EPYC).", "r²SCAN single point with band energies (10 atoms, 196 k-points, bands at 120 k-points): 12 s on 16 vCPUs (AMD EPYC).", "Together these used 32 vCPU-minutes."]}}